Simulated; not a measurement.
{"series": "desorption of a radical, as the crystal changes (reaction: C₂H₅* → C₂H₅(g); face: (110); cover of the other sites: none; other atom's group: nothing)", "what_changes": "the crystal", "about": "These values are gathered from the members' own records, and the series may have further members that aren't given here. A pair of members is compared in the methods that have both. The methods disagree on it if two put it in opposite orders, each by more than any stated margin, and it's otherwise too close to tell if one is within that margin. Signs are counted likewise. A percentage is null where the mean size is within the margin. Agreement between methods doesn't show that they're right.", "quantities": [{"quantity": "the desorption energy, in eV", "methods_and_checks": ["Plane-wave PAW DFT on slabs in the DFT code, with no zero-point terms. A learned potential proposed the structures, r²SCAN+rVV10 converged them, and any other method is a single point on those. Too few measurements were found to check this sort of step. Against the measured barrier to methyl's desorption from GaAs(001), whose face and coverage needn't be ours, r²SCAN+rVV10 was 0.37 eV too low (19% of its size). On the same structures the error was 0.26 eV (13%) in HSE06-D3(BJ), 0.36 eV (18%) in rev-vdW-DF2, 0.74 eV (38%) in RPBE. RPBE has no dispersion term, so can put a state that dispersion binds, as it does a large adsorbed molecule, far too high. The methods' agreement is therefore also counted without it."], "members": [{"member": "AlAs, at a surface Al atom", "r²SCAN+rVV10": 1.26, "HSE06-D3(BJ)": 1.38, "rev-vdW-DF2": 1.36, "RPBE": 0.87}, {"member": "AlSb, at a surface Al atom", "r²SCAN+rVV10": 1.54, "HSE06-D3(BJ)": 1.66, "rev-vdW-DF2": 1.61, "RPBE": 1.15}, {"member": "GaAs, at a surface Ga atom", "r²SCAN+rVV10": 1.17, "HSE06-D3(BJ)": 1.26, "rev-vdW-DF2": 1.23, "RPBE": 0.71}, {"member": "GaP, at a surface Ga atom", "r²SCAN+rVV10": 1.09, "HSE06-D3(BJ)": 1.16, "rev-vdW-DF2": 1.16, "RPBE": 0.62}, {"member": "GaSb, at a surface Ga atom", "note": "The program warned of one of its states in HSE06-D3(BJ).", "r²SCAN+rVV10": 1.33, "HSE06-D3(BJ)": 1.3, "rev-vdW-DF2": 1.47, "RPBE": 0.96}, {"member": "InAs, at a surface In atom", "r²SCAN+rVV10": 0.84, "HSE06-D3(BJ)": 0.94, "rev-vdW-DF2": 0.93, "RPBE": 0.49}, {"member": "InP, at a surface In atom", "r²SCAN+rVV10": 0.8, "HSE06-D3(BJ)": 0.89, "rev-vdW-DF2": 0.9, "RPBE": 0.44}, {"member": "InSb, at a surface In atom", "r²SCAN+rVV10": 0.98, "HSE06-D3(BJ)": 1.09, "rev-vdW-DF2": 1.06, "RPBE": 0.64}], "agreement": {"margin": 0.03, "all methods but RPBE": {"on_each_member's_sign": {"agree": 8, "disagree": 0}, "on_each_pair's_order": {"agree": 26, "disagree": 1, "too_close_to_tell": 1}}, "all methods": {"on_each_member's_sign": {"agree": 8, "disagree": 0}, "on_each_pair's_order": {"agree": 25, "disagree": 1, "too_close_to_tell": 2}}, "HSE06-D3(BJ) against r²SCAN+rVV10": {"on_each_member's_sign": {"agree": 8, "disagree": 0}, "on_each_pair's_order": {"agree": 27, "disagree": 1}, "mean_difference": 0.0837, "mean_absolute_difference_as_percent_of_the_mean_size": 8.1, "mean_absolute_difference_in_changes_between_members_as_percent_of_their_mean_size": 16.0}, "rev-vdW-DF2 against r²SCAN+rVV10": {"on_each_member's_sign": {"agree": 8, "disagree": 0}, "on_each_pair's_order": {"agree": 27, "disagree": 0, "too_close_to_tell": 1}, "mean_difference": 0.0888, "mean_absolute_difference_as_percent_of_the_mean_size": 7.9, "mean_absolute_difference_in_changes_between_members_as_percent_of_their_mean_size": 9.5}, "RPBE against r²SCAN+rVV10": {"on_each_member's_sign": {"agree": 8, "disagree": 0}, "on_each_pair's_order": {"agree": 27, "disagree": 0, "too_close_to_tell": 1}, "mean_difference": -0.391, "mean_absolute_difference_as_percent_of_the_mean_size": 34.7, "mean_absolute_difference_in_changes_between_members_as_percent_of_their_mean_size": 18.4}}}]}